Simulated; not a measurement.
{"formula": "Rb3TlW2S8", "space_group": "P-3m1", "property": "spin–orbit splittings at the band edges", "method": {"name": "r²SCAN with spin–orbit coupling", "program": "dft", "known_error": "In our tests on 11 semiconductors with no atom heavier than tellurium, r²SCAN's split-off energies were typically 5% under the measured ones (in Carrier and Wei, arXiv:cond-mat/0403409), while its gaps are usually too narrow, and its spin splittings have had only one test against measurement (Sakano et al., arXiv:1205.3005)."}, "notes": ["The bands, and so the gap, were made self-consistent with spin–orbit coupling, with no atom moved.", "The crystal has an inversion, which with time reversal keeps every level twofold, so no band's spins are split.", "The remaining notes are on the crystal's structure and ground state.", "The gap in r²SCAN+rVV10 is typically 20 to 30% too narrow, by our tests.", "With spin–orbit coupling a gap in r²SCAN+rVV10 is usually too narrow, so it needn't be nearer the real one than the gap without."], "structure": {"cell": {"a": 7.247, "c": 9.677}, "sites": [["Rb", "1a", 0, 0, 0], ["Rb", "2d", "1/3", "2/3", 0.3589], ["Tl", "1b", 0, 0, 0.5], ["W", "2d", "1/3", "2/3", 0.7971], ["S", "2d", "1/3", "2/3", 1.0204], ["S", "6i", 0.169, 0.831, 0.7184]], "relaxed_in": "r²SCAN+rVV10", "starting_structure": "a calculated one from the Alexandria database"}, "values": {"r²SCAN_gap_without_the_coupling_eV": 1.95, "r²SCAN_gap_with_the_coupling_eV": 1.84, "valence_top_at": "K", "conduction_bottom_at": "H", "valence_spin_splitting_meV": 0, "valence_spin_splitting_coefficient_α_eV_Å": 0, "conduction_spin_splitting_meV": 0, "conduction_spin_splitting_coefficient_α_eV_Å": 0}, "ground_state": {"method": "r²SCAN+rVV10", "program": "dft", "energy_above_hull_meV_per_atom": 72, "magnetic_order": "none"}, "notes_on_the_results": {"notes": ["Without the coupling, neither edge is a threefold level that lies clear of the other bands, so no split-off energy is given."]}, "run_times": {"this_property": ["r²SCAN single point, 2 runs (14 atoms): 11 s (36 k-points) and 28 s (100 k-points) on 4 vCPUs (Intel Xeon).", "r²SCAN single point with band energies, 2 runs (14 atoms, 36 k-points): 20 s (bands at 26 k-points) and 23 s (bands at 8 k-points) on 4 vCPUs (Intel Xeon).", "r²SCAN+SOC single point with band energies (14 atoms, 36 k-points, with a search for the band edges over many further k-points): 21 s on 16 vCPUs (Intel Xeon).", "Together these used 11 vCPU-minutes."]}}